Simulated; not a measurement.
{"formula": "Pt2PdSi", "space_group": "Cmcm", "property": "orbital make-up of the electronic states", "method": {"name": "r²SCAN, with Löwdin's projections of the states", "program": "our DFT code", "known_error": "In our tests on 61 crystals, our DFT code and VASP agreed within 0.05 eV on a centre and 1 point on a share nine times in ten, but another choice of orbitals often changes a share by 10 to 60% of itself, and typically moves a centre by 0.1 eV, or by 0.3 for an early metal's d and 0.7 for a metal's p."}, "notes": ["Our DFT code projects the states on free atoms' orbitals, made orthogonal by Löwdin's method, and our own script averages over energy, so counts and shares are approximate.", "A shell's centre is the mean energy of the middle 80% of its filled states, over all its element's atoms, and its marks are the means around their 10% and 90% points. Its count includes its share of the bonds, so a formally empty shell has one too.", "Energies are from the Fermi level, and states are counted down to −12 eV, or −17 for Si 3p. A shell may have gaps between its marks, so its centre is a mean and needn't be a level. Weight in a distant band can pull a mark far out, and the centre too.", "Densities of states are of both spins, and are converged to about 5%, except beside narrow peaks and in dips. Those at the Fermi level are averaged over about 0.1 eV, so beside a steep edge they take in its tail.", "The rest of the states lies in shells that aren't named, such as most elements' outer s, or in no orbital, as between the atoms. Most metals' empty p shells aren't projected on, so their neighbours' counts and shares take in part of that weight.", "These states are calculated without spin–orbit coupling, which would split Pt 5d."], "structure": {"cell": {"a": 3.683, "b": 8.912, "c": 7.205}, "sites": [["Pt", "8f", 0, 0.1416, 0.0552], ["Pd", "4c", 0, 0.4402, 0.25], ["Si", "4c", 0, 0.7306, 0.25]], "relaxed_in": "r²SCAN", "starting_structure": "a calculated one from the Alexandria database"}, "values": {"filled_shells": {"Pt 5d": {"electrons_per_atom": 9.0, "centre_eV": -3.73, "lower_mark_eV": -6.3, "upper_mark_eV": -1.1}, "Pd 4d": {"electrons_per_atom": 9.3, "centre_eV": -2.81, "lower_mark_eV": -5.2, "upper_mark_eV": -1.2}, "Si 3p": {"electrons_per_atom": 2.7, "centre_eV": -5.39, "lower_mark_eV": -7.5, "upper_mark_eV": -1.5}}, "states_at_the_fermi_level_per_eV_per_atom": 0.41, "mean_states_per_eV_per_atom_in_ranges_from_the_fermi_level": {"−1.5 to 0 eV": 0.8, "−0.3 to 0 eV": 0.47, "0 to 0.3 eV": 0.36, "0 to 1.5 eV": 0.28}, "shares_at_the_fermi_level_percent": {"Pt 5d": 45, "Si 3p": 18, "Pd 4d": 17, "the rest": 21}, "states_at_the_fermi_level_per_eV_per_atom_of_its_element": {"Pt 5d": 0.37, "Pd 4d": 0.28, "Si 3p": 0.29}}, "ground_state": {"method": "r²SCAN", "program": "our DFT code", "energy_above_hull_meV_per_atom": 29, "magnetic_order": "none"}, "notes_on_the_results": {"notes": ["Within 1.5 eV of the Fermi level the density of states, per eV and atom and averaged over about 0.1 eV, is highest (1.27) at −1.15 eV. Within 1.5 eV of the Fermi level it is lowest (0.23) at +0.95 eV."]}, "run_times": {"this_property": ["Our DFT code, r²SCAN single point with density of states (8 atoms, 500 k-points, 3,249-point k-mesh for the density of states): 19 s on 16 vCPUs (AMD EPYC)."]}}